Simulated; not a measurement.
{"material": "amorphous SiO₂/largely crystalline HfO₂ with an oxide layer of 75% Po and 25% Ta", "family": "dipole layers between amorphous silica and largely crystalline hafnia", "design": {"dopant": "Po", "codopant": "Ta", "share": 25}, "added_cations_1e14_per_cm2": {"Po": 5.44, "Ta": 1.81}, "method": "Learned potentials made this structure. NEP89 quenched the two films, and PET-MAD relaxed them, and then, with every mass set to 25 u, melted the middle of the stack at 5000 K, held it at 3200 K for 4.5 ps, cooled it to 1400 K in 9 ps and then to 100 K, and relaxed it. r²SCAN at 500 eV (PAW, Γ point, dipole correction) then relaxed it for up to 12 steps, towards 0.12 eV/Å. Atoms tagged 0 stayed where the potentials put them, and those tagged 2 moved as one body. The undoped stacks' and crystalline oxides' values were calculated beforehand in the DFT code, with the same PAW files. A threshold shift is the vacuum step of a blank, which is the same stack with a layer of HfO₂, less this stack's.", "check_against_measurements": "This method missed its check: for six elements, differences between mean shifts were 0.32 V off, where 0.25 was allowed and predicting no change gives 0.44. That supports a large change's direction, and not its size. The other quantities are unchecked. No measured shift was compared for Po.", "limits": "There is no silicon channel, gate metal or fixed charge, and the layer was put at the interface by hand. The potentials have no explicit long-range electrostatics. PET-MAD's energies favour large dipoles more than r²SCAN's do, so it probably exaggerates differences between layers. The slab's free faces can set its gap. The melt's height is fixed by an assumed volume for each oxide, which the added thickness mostly repeats.", "note": "This is one small glass. Its step scatters from glass to glass by 0.6 to 1.2 V, depending on the layer, so only the mean of many is a prediction. A state's shares are as the DFT code divides it among the atoms, and another division would give other shares.", "zero_of_the_shifts": "The blank only adds HfO₂ to HfO₂, which should shift nothing, yet its vacuum step lies 0.26 ± 0.05 V from that of the stack with no layer, for an unknown cause. So the zero of these shifts is unsure by about that much, and those from the blank were mostly more negative than the measured ones.", "threshold_shift_of_all_cells_V": {"mean": -0.857, "standard_error": 0.063, "cells": 126, "mean_from_the_stack_with_no_layer": -0.587}, "r2SCAN": {"vacuum_step_hafnia_less_silica_eV": -1.224, "slab_gap_eV": 3.319, "highest_filled_state_shares": {"O": 0.95, "Si": 0.0, "Hf": 0.05, "Po": 0.0, "Ta": 0.0}, "lowest_empty_state_shares": {"O": 0.47, "Si": 0.02, "Hf": 0.02, "Po": 0.47, "Ta": 0.02}, "threshold_shift_V": -1.161, "largest_force_left_eV_per_angstrom": 0.623, "dopants": {"Po": {"effective_coordination_number": 3.65, "oxygen_bond_angstrom": 2.087, "share_of_its_oxygens_on_Si": 0.5, "share_of_its_oxygens_on_Hf": 0.4}, "Ta": {"effective_coordination_number": 5.12, "oxygen_bond_angstrom": 1.938, "share_of_its_oxygens_on_Si": 0.36, "share_of_its_oxygens_on_Hf": 0.64}}, "Si_O_Si_bridges": 39, "oxygens_on_one_Si": 18, "O_O_bonds": 0}, "structure_from_the_learned_potentials": {"cell_angstrom": [10.5, 10.5, 30.0], "elements": "O Si Si Si O O O Si O O O Si Si O Si O Si Si Si O Si O O Si O O O Si Si O O O O O Si O O Si O O Si O O O O Si O O Si O O O O Si O Si O O O Si Si O O Si O O O O O O O O Hf O O Hf O O O O Hf O O Hf Hf O Hf O O O Hf O Hf O O O O O Hf O Hf O O O Hf O O Hf O O Hf Hf O O Hf O O O O Hf Hf O O O O Hf O Hf O O Hf O O O Hf O O O Hf O Hf O O Hf Po Ta O Po Ta O O O O O O O O Po O O Po Po O O O O O O Po", "tags": "1110001111100100011011100101100111000101100000110010101100000111001000012121221112122112221111122121211122121111212222112211112222121122222211211111111111111111111111111", "positions_angstrom": [[3.074, 1.767, 16.383], [10.404, 2.302, 15.314], [6.79, 6.892, 9.208], [1.159, 3.825, 6.085], [6.919, 7.622, 6.1], [6.469, 1.469, 6.322], [10.206, 4.134, 10.013], [9.174, 1.372, 11.578], [4.53, 3.654, 14.524], [7.052, 9.862, 10.879], [4.216, 9.727, 11.331], [8.874, 3.632, 6.41], [10.361, 4.846, 8.586], [6.055, 8.426, 13.069], [3.841, 4.795, 5.889], [1.033, 4.197, 7.672], [7.846, 0.888, 6.999], [6.981, 0.7, 9.984], [4.079, 0.216, 10.053], [4.77, 3.497, 5.49], [7.367, 2.158, 15.485], [10.128, 0.845, 10.386], [3.779, 4.361, 17.149], [8.081, 8.376, 6.984], [1.217, 0.791, 8.322], [6.603, 2.145, 14.019], [1.856, 8.238, 7.502], [3.691, 0.427, 15.741], [0.624, 10.385, 9.563], [8.982, 2.022, 6.704], [10.392, 9.069, 8.954], [6.546, 3.175, 16.456], [6.101, 7.454, 10.609], [8.863, 2.777, 15.204], [2.26, 1.358, 7.219], [3.602, 4.779, 7.488], [3.718, 9.927, 8.712], [1.208, 4.084, 13.01], [2.317, 4.683, 5.296], [7.734, 1.791, 10.913], [5.009, 2.323, 13.777], [7.567, 8.204, 8.544], [1.594, 2.268, 6.07], [10.159, 4.002, 5.459], [4.715, 6.122, 5.567], [6.066, 3.047, 6.373], [4.272, 0.919, 14.282], [5.438, 1.041, 9.75], [0.318, 7.854, 7.978], [0.245, 6.421, 8.751], [1.633, 9.641, 10.622], [8.157, 9.908, 6.443], [9.742, 6.713, 14.664], [4.162, 3.597, 8.43], [2.089, 3.355, 11.869], [6.857, 8.463, 11.624], [7.372, 3.883, 5.848], [3.384, 2.216, 8.031], [7.768, 0.681, 8.585], [3.17, 9.232, 7.336], [5.41, 7.195, 6.577], [3.958, 3.835, 10.014], [7.75, 5.717, 9.721], [3.436, 2.82, 11.179], [5.585, 6.609, 8.092], [2.811, 0.039, 6.442], [3.026, 1.378, 10.549], [9.612, 7.793, 6.857], [8.996, 4.578, 7.733], [4.389, 8.449, 6.645], [5.712, 3.369, 7.945], [8.379, 7.961, 12.058], [4.244, 0.279, 24.275], [2.215, 5.206, 13.637], [5.716, 0.28, 22.89], [7.509, 9.758, 17.431], [2.951, 9.037, 24.647], [8.236, 7.278, 22.696], [6.094, 8.247, 18.075], [2.638, 7.349, 18.324], [5.747, 0.48, 20.444], [8.24, 3.779, 22.697], [6.464, 9.172, 21.092], [4.244, 3.78, 24.278], [6.828, 5.532, 23.182], [4.533, 7.447, 19.974], [8.193, 6.399, 16.032], [5.711, 7.281, 22.888], [0.145, 2.029, 24.698], [0.144, 9.031, 24.7], [3.025, 3.634, 20.473], [2.177, 5.475, 21.061], [6.643, 4.335, 19.075], [7.052, 1.985, 21.057], [8.369, 3.248, 19.103], [2.991, 0.281, 22.689], [5.392, 9.028, 24.703], [6.658, 0.486, 18.761], [9.496, 3.779, 24.278], [1.715, 9.191, 20.976], [1.578, 5.534, 23.176], [1.547, 2.158, 21.093], [9.392, 5.904, 17.523], [0.539, 2.744, 16.74], [1.581, 2.032, 23.175], [0.46, 7.283, 22.885], [4.65, 2.543, 12.212], [6.831, 2.03, 23.183], [1.477, 10.185, 18.472], [4.16, 1.694, 20.841], [5.311, 4.765, 15.989], [10.134, 9.209, 19.479], [5.716, 3.781, 22.891], [7.0, 5.673, 20.494], [1.58, 9.032, 23.174], [0.465, 0.282, 22.884], [0.142, 5.531, 24.701], [5.389, 5.531, 24.704], [6.59, 5.57, 17.515], [0.758, 6.162, 18.022], [9.494, 7.28, 24.278], [8.242, 0.274, 22.697], [6.669, 5.8, 14.704], [0.057, 5.138, 12.475], [0.494, 7.353, 19.675], [2.52, 0.558, 20.317], [2.989, 3.782, 22.694], [9.499, 0.278, 24.277], [8.202, 5.532, 24.651], [8.205, 2.032, 24.652], [4.178, 8.627, 18.067], [2.949, 5.536, 24.647], [1.594, 4.456, 18.808], [8.331, 8.463, 19.225], [6.829, 9.03, 23.181], [2.984, 7.29, 22.692], [0.463, 3.782, 22.885], [2.952, 2.033, 24.646], [4.241, 7.282, 24.276], [5.392, 2.03, 24.704], [2.553, 7.319, 20.451], [9.552, 10.048, 17.646], [8.202, 9.03, 24.654], [6.605, 7.566, 19.942], [9.091, 2.337, 20.738], [2.294, 3.251, 17.371], [7.484, 0.654, 16.024], [1.437, 6.764, 14.757], [0.793, 9.971, 16.707], [1.44, 5.399, 16.267], [2.676, 2.2, 18.881], [4.232, 6.621, 15.306], [2.401, 9.905, 15.567], [0.031, 0.656, 15.334], [0.815, 3.004, 14.163], [0.593, 8.142, 16.666], [4.817, 4.056, 19.741], [9.197, 8.938, 13.702], [4.67, 10.02, 16.642], [3.136, 7.887, 13.056], [2.468, 9.738, 12.504], [8.875, 4.612, 11.449], [0.615, 8.631, 13.173], [4.089, 10.005, 19.49], [9.114, 0.294, 12.761], [9.687, 0.467, 20.223], [9.625, 2.794, 12.179], [7.862, 8.27, 16.045], [4.923, 6.716, 13.418]]}, "structure_after_r2SCAN": {"cell_angstrom": [10.5, 10.5, 30.0], "elements": "O Si Si Si O O O Si O O O Si Si O Si O Si Si Si O Si O O Si O O O Si Si O O O O O Si O O Si O O Si O O O O Si O O Si O O O O Si O Si O O O Si Si O O Si O O O O O O O O Hf O O Hf O O O O Hf O O Hf Hf O Hf O O O Hf O Hf O O O O O Hf O Hf O O O Hf O O Hf O O Hf Hf O O Hf O O O O Hf Hf O O O O Hf O Hf O O Hf O O O Hf O O O Hf O Hf O O Hf Po Ta O Po Ta O O O O O O O O Po O O Po Po O O O O O O Po", "tags": "1110001111100100011011100101100111000101100000110010101100000111001000012121221112122112221111122121211122121111212222112211112222121122222211211111111111111111111111111", "positions_angstrom": [[2.743, 2.46, 16.445], [10.38, 2.917, 15.382], [6.78, 6.913, 9.224], [1.159, 3.825, 6.085], [6.919, 7.622, 6.1], [6.469, 1.469, 6.322], [10.191, 4.133, 10.007], [9.161, 1.427, 11.58], [4.802, 4.41, 14.345], [7.073, 9.94, 10.851], [4.206, 9.88, 11.333], [8.874, 3.632, 6.41], [10.361, 4.846, 8.586], [6.093, 8.642, 13.067], [3.841, 4.795, 5.889], [1.033, 4.197, 7.672], [7.846, 0.888, 6.999], [6.975, 0.776, 9.971], [4.056, 0.322, 10.021], [4.77, 3.497, 5.49], [7.4, 2.604, 15.385], [10.101, 0.858, 10.388], [3.826, 4.842, 17.107], [8.081, 8.376, 6.984], [1.217, 0.791, 8.322], [6.668, 2.584, 13.906], [1.856, 8.238, 7.502], [3.574, 1.232, 15.824], [0.597, 10.401, 9.562], [8.982, 2.022, 6.704], [10.392, 9.069, 8.954], [6.508, 3.564, 16.332], [6.125, 7.522, 10.628], [8.842, 3.325, 15.123], [2.26, 1.358, 7.219], [3.602, 4.779, 7.488], [3.718, 9.927, 8.712], [1.223, 4.471, 12.99], [2.317, 4.683, 5.296], [7.738, 1.886, 10.876], [5.093, 2.937, 13.751], [7.567, 8.204, 8.544], [1.594, 2.268, 6.07], [10.159, 4.002, 5.459], [4.715, 6.122, 5.567], [6.066, 3.047, 6.373], [4.252, 1.716, 14.433], [5.43, 1.126, 9.722], [0.318, 7.854, 7.978], [0.245, 6.421, 8.751], [1.644, 9.726, 10.631], [8.157, 9.908, 6.443], [9.758, 7.083, 14.813], [4.162, 3.597, 8.43], [2.109, 3.637, 11.911], [6.878, 8.559, 11.624], [7.372, 3.883, 5.848], [3.384, 2.216, 8.031], [7.768, 0.681, 8.585], [3.17, 9.232, 7.336], [5.41, 7.195, 6.577], [3.913, 3.947, 9.97], [7.72, 5.729, 9.76], [3.411, 3.016, 11.196], [5.585, 6.609, 8.092], [2.811, 0.039, 6.442], [3.048, 1.524, 10.618], [9.612, 7.793, 6.857], [8.996, 4.578, 7.733], [4.389, 8.449, 6.645], [5.712, 3.369, 7.945], [8.393, 8.037, 12.077], [4.139, 1.584, 24.365], [2.159, 5.654, 13.597], [5.611, 1.585, 22.98], [7.61, 10.452, 17.574], [2.846, 10.342, 24.737], [8.131, 8.583, 22.786], [6.146, 9.079, 18.336], [2.788, 8.349, 18.474], [5.727, 1.685, 20.425], [8.134, 5.084, 22.787], [6.447, 10.489, 21.217], [4.139, 5.085, 24.368], [6.723, 6.837, 23.272], [4.537, 8.664, 20.283], [8.274, 6.948, 16.317], [5.606, 8.586, 22.978], [0.04, 3.334, 24.788], [0.039, 10.336, 24.791], [2.958, 4.812, 20.526], [2.125, 6.696, 21.138], [6.727, 5.319, 19.595], [6.933, 3.325, 21.007], [8.638, 4.485, 19.43], [2.886, 1.586, 22.78], [5.287, 10.333, 24.793], [6.673, 1.333, 18.784], [9.391, 5.084, 24.368], [1.557, 10.397, 21.07], [1.472, 6.839, 23.266], [1.44, 3.397, 21.189], [9.53, 6.798, 17.799], [0.369, 3.57, 16.78], [1.476, 3.336, 23.265], [0.355, 8.588, 22.975], [4.671, 2.912, 12.191], [6.726, 3.335, 23.273], [1.545, 11.006, 18.46], [4.092, 2.916, 20.901], [5.472, 5.231, 16.167], [10.204, 10.254, 19.632], [5.611, 5.086, 22.981], [6.917, 6.826, 20.858], [1.475, 10.337, 23.264], [0.36, 1.586, 22.974], [0.038, 6.836, 24.791], [5.284, 6.836, 24.794], [6.749, 6.021, 17.676], [0.908, 7.181, 18.107], [9.389, 8.585, 24.368], [8.137, 1.579, 22.788], [6.714, 6.401, 14.877], [-0.028, 5.356, 12.392], [0.571, 8.42, 19.705], [2.484, 1.751, 20.44], [2.884, 5.087, 22.784], [9.394, 1.582, 24.367], [8.097, 6.837, 24.742], [8.1, 3.337, 24.743], [4.257, 9.671, 18.336], [2.844, 6.841, 24.737], [1.74, 5.46, 18.905], [8.361, 9.509, 19.565], [6.724, 10.335, 23.271], [2.879, 8.594, 22.782], [0.358, 5.087, 22.976], [2.847, 3.338, 24.736], [4.136, 8.587, 24.366], [5.288, 3.335, 24.794], [2.535, 8.518, 20.612], [9.651, 10.631, 17.702], [8.097, 10.334, 24.744], [6.612, 8.736, 20.306], [9.175, 3.347, 20.958], [2.138, 4.122, 17.389], [7.561, 1.134, 15.991], [1.532, 7.224, 14.772], [0.91, 10.629, 16.73], [1.508, 6.016, 16.45], [2.504, 3.154, 18.965], [4.213, 7.021, 15.331], [2.444, 10.578, 15.484], [0.039, 1.296, 15.468], [0.825, 3.485, 14.198], [0.774, 8.765, 16.61], [4.783, 5.213, 19.839], [9.129, 9.032, 13.721], [4.564, 10.944, 16.822], [3.125, 8.179, 13.126], [2.486, 9.947, 12.483], [8.854, 4.591, 11.416], [0.586, 8.904, 13.28], [4.049, 11.141, 19.695], [9.046, 0.37, 12.77], [9.76, 1.646, 20.098], [9.644, 2.835, 12.188], [7.924, 8.809, 16.323], [5.01, 6.92, 13.557]]}, "run_times": ["melt and quench of 2 cells with the learned potential PET-MAD, 64 runs (169 atoms): 2,143 to 4,948 s each on 4 vCPUs (AMD EPYC, Intel Xeon).", "r²SCAN relaxation, 128 runs (169 atoms): 543 to 2,041 s each on 16 vCPUs (AMD EPYC, Intel Xeon).", "HSE06 single point, 4 runs (169 atoms): 779 to 1,603 s each on 16 vCPUs (AMD EPYC)."]}